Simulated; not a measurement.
{"formula": "Ba3SrTa2O9", "space_group": "P6_3/mmc", "property": "infrared spectrum", "method": {"name": "r²SCAN, from the harmonic vibrations at Γ and the Born charges", "program": "dft", "known_error": "In our tests of r²SCAN on 200 measured infrared and Raman lines of 41 crystals, half of the frequencies were within 1.6% and nine in ten within 7%, soft ones worst, but no intensity was compared with a measurement."}, "notes": ["By symmetry, the optical modes are 5A1g + 6E1g + 8E2g, seen in Raman spectra alone; 6A2u + 8E1u, seen in infrared spectra alone; and A1u + 2A2g + 6B1g + 2B1u + B2g + 6B2u + 7E2u, seen in neither.", "Only a few kinds of bond are examined in naming a mode's motion, so it may also stretch others.", "The lines are at their harmonic, transverse frequencies, and a negative one is imaginary. Stability away from Γ wasn't calculated. Intensities are areas, averaged over directions and for a mole of the formula as it's written. A relative one has the largest as 100, and is null where symmetry forbids the line. Brackets give the direction of the field that is absorbed. Only the main shares of the kinetic energy are given.", "The values leave out spin–orbit coupling.", "The remaining notes are on the crystal's structure and ground state.", "A real form can lie above another if it is made at high pressure or temperature. DFT can also misrank two forms, as r²SCAN puts rutile above anatase, and hcp Co above bcc.", "In a wide-gap oxide of Ti, V, Nb, Ta, Mo or W, the gap in r²SCAN is typically 0 to 15% below the measured edge of absorption, by our tests."], "caution": "Some of these results are doubtful; see the notes after them.", "structure": {"cell": {"a": 6.025, "c": 15.852}, "sites": [["Ba", "2b", 0, 0, 0.25], ["Ba", "4f", "1/3", "2/3", 0.1237], ["Sr", "2a", 0, 0, 0], ["Ta", "4f", "1/3", "2/3", 0.6564], ["O", "6h", 0.5178, 0.0356, 0.25], ["O", "12k", 0.1731, 0.3462, 0.6021]], "relaxed_in": "r²SCAN", "starting_structure": "a calculated one from the Materials Project"}, "values": {"infrared_active_lines": 14, "strongest_line_cm-1": null, "as_calculated_for_the_unstable_structure": {"strongest_line_cm-1": 679, "its_intensity_km_per_mol": 3922, "total_intensity_km_per_mol": 12053, "highest_polar_longitudinal_frequency_cm-1": 833, "lines": [{"frequency_cm-1": -121, "symmetry": "A2g", "relative_intensity": null, "raman_active": false, "kinetic_energy": "O 100%", "motion": "turns Ta₂O₉ groups"}, {"frequency_cm-1": -113, "symmetry": "B1u", "relative_intensity": null, "raman_active": false, "kinetic_energy": "O 100%", "motion": "turns Ta₂O₉ groups"}, {"frequency_cm-1": -78, "symmetry": "B2g", "relative_intensity": null, "raman_active": false, "kinetic_energy": "O 100%", "motion": "bends Ta₂O₉ groups"}, {"frequency_cm-1": -69, "symmetry": "E1g", "relative_intensity": null, "raman_active": true, "kinetic_energy": "O 89%", "motion": "turns Ta₂O₉ groups"}, {"frequency_cm-1": -63, "symmetry": "A1u", "relative_intensity": null, "raman_active": false, "kinetic_energy": "O 100%", "motion": "bends Ta₂O₉ groups"}, {"frequency_cm-1": -32, "symmetry": "E2u", "relative_intensity": null, "raman_active": false, "kinetic_energy": "O 81%", "motion": "turns Ta₂O₉ groups"}, {"frequency_cm-1": 34, "symmetry": "E2g", "relative_intensity": null, "raman_active": true, "kinetic_energy": "Ta 36%, Ba 35%, O 30%", "motion": "shifts Ta₂O₉ groups"}, {"frequency_cm-1": 48, "symmetry": "B1g", "relative_intensity": null, "raman_active": false, "kinetic_energy": "Ba 87%"}, {"frequency_cm-1": 51, "symmetry": "E2u", "relative_intensity": null, "raman_active": false, "kinetic_energy": "Ba 57%, Ta 28%"}, {"frequency_cm-1": 68, "symmetry": "E2g", "relative_intensity": null, "raman_active": true, "kinetic_energy": "Ba 64%, O 30%"}, {"frequency_cm-1": 68, "symmetry": "E1g", "relative_intensity": null, "raman_active": true, "kinetic_energy": "Ba 88%"}, {"frequency_cm-1": 70, "symmetry": "E1u (⊥ c)", "relative_intensity": 40, "raman_active": false, "kinetic_energy": "Ba 50%, O 36%"}, {"frequency_cm-1": 74, "symmetry": "A2u (∥ c)", "relative_intensity": 3, "raman_active": false, "kinetic_energy": "Ba 69%, Ta 23%"}, {"frequency_cm-1": 88, "symmetry": "A2u (∥ c)", "relative_intensity": 0, "raman_active": false, "kinetic_energy": "Ba 87%"}, {"frequency_cm-1": 90, "symmetry": "B1g", "relative_intensity": null, "raman_active": false, "kinetic_energy": "Ba 100%"}, {"frequency_cm-1": 90, "symmetry": "E1u (⊥ c)", "relative_intensity": 0, "raman_active": false, "kinetic_energy": "Ba 89%"}, {"frequency_cm-1": 92, "symmetry": "A1g", "relative_intensity": null, "raman_active": true, "kinetic_energy": "Ba 98%"}, {"frequency_cm-1": 96, "symmetry": "E2g", "relative_intensity": null, "raman_active": true, "kinetic_energy": "Ba 94%"}, {"frequency_cm-1": 101, "symmetry": "B2u", "relative_intensity": null, "raman_active": false, "kinetic_energy": "Ba 98%"}, {"frequency_cm-1": 105, "symmetry": "B1g", "relative_intensity": null, "raman_active": false, "kinetic_energy": "Ta 81%", "motion": "shifts Ta₂O₉ groups"}, {"frequency_cm-1": 124, "symmetry": "E2u", "relative_intensity": null, "raman_active": false, "kinetic_energy": "Ba 30%, Sr 30%, Ta 21%"}, {"frequency_cm-1": 141, "symmetry": "E1u (⊥ c)", "relative_intensity": 2, "raman_active": false, "kinetic_energy": "O 56%, Sr 28%, Ba 15%", "motion": "bends Ta₂O₉ groups"}, {"frequency_cm-1": 152, "symmetry": "E1g", "relative_intensity": null, "raman_active": true, "kinetic_energy": "Ta 73%, O 18%", "motion": "bends Ta₂O₉ groups"}, {"frequency_cm-1": 154, "symmetry": "E2g", "relative_intensity": null, "raman_active": true, "kinetic_energy": "O 83%", "motion": "bends Ta₂O₉ groups"}, {"frequency_cm-1": 161, "symmetry": "B2u", "relative_intensity": null, "raman_active": false, "kinetic_energy": "Sr 52%, Ta 32%, O 15%"}, {"frequency_cm-1": 178, "symmetry": "E1u (⊥ c)", "relative_intensity": 13, "raman_active": false, "kinetic_energy": "Sr 55%, O 40%"}, {"frequency_cm-1": 188, "symmetry": "E2u", "relative_intensity": null, "raman_active": false, "kinetic_energy": "Sr 56%, Ta 37%"}, {"frequency_cm-1": 192, "symmetry": "A2g", "relative_intensity": null, "raman_active": false, "kinetic_energy": "O 100%", "motion": "bends Ta₂O₉ groups"}, {"frequency_cm-1": 193, "symmetry": "B1u", "relative_intensity": null, "raman_active": false, "kinetic_energy": "O 100%", "motion": "bends Ta₂O₉ groups"}, {"frequency_cm-1": 207, "symmetry": "A2u (∥ c)", "relative_intensity": 7, "raman_active": false, "kinetic_energy": "Sr 88%"}, {"frequency_cm-1": 212, "symmetry": "A1g", "relative_intensity": null, "raman_active": true, "kinetic_energy": "Ta 86%", "motion": "bends Ta₂O₉ groups"}, {"frequency_cm-1": 244, "symmetry": "B2u", "relative_intensity": null, "raman_active": false, "kinetic_energy": "Ta 57%, Sr 42%"}, {"frequency_cm-1": 277, "symmetry": "E2u", "relative_intensity": null, "raman_active": false, "kinetic_energy": "O 97%", "motion": "bends Ta₂O₉ groups"}, {"frequency_cm-1": 277, "symmetry": "E1u (⊥ c)", "relative_intensity": 6, "raman_active": false, "kinetic_energy": "O 84%", "motion": "bends Ta₂O₉ groups"}, {"frequency_cm-1": 289, "symmetry": "A2u (∥ c)", "relative_intensity": 31, "raman_active": false, "kinetic_energy": "O 82%, Ta 18%", "motion": "bends Ta₂O₉ groups"}, {"frequency_cm-1": 289, "symmetry": "E2g", "relative_intensity": null, "raman_active": true, "kinetic_energy": "O 72%, Ta 25%", "motion": "bends Ta₂O₉ groups"}, {"frequency_cm-1": 292, "symmetry": "E2g", "relative_intensity": null, "raman_active": true, "kinetic_energy": "O 89%", "motion": "stretches Ta–O"}, {"frequency_cm-1": 293, "symmetry": "E1g", "relative_intensity": null, "raman_active": true, "kinetic_energy": "O 98%", "motion": "bends Ta₂O₉ groups"}, {"frequency_cm-1": 294, "symmetry": "E1u (⊥ c)", "relative_intensity": 53, "raman_active": false, "kinetic_energy": "O 73%, Ta 24%", "motion": "stretches Ta–O"}, {"frequency_cm-1": 354, "symmetry": "B1g", "relative_intensity": null, "raman_active": false, "kinetic_energy": "O 94%", "motion": "bends Ta₂O₉ groups"}, {"frequency_cm-1": 367, "symmetry": "A1g", "relative_intensity": null, "raman_active": true, "kinetic_energy": "O 90%", "motion": "bends Ta₂O₉ groups"}, {"frequency_cm-1": 375, "symmetry": "B2u", "relative_intensity": null, "raman_active": false, "kinetic_energy": "O 89%", "motion": "bends Ta₂O₉ groups"}, {"frequency_cm-1": 424, "symmetry": "E1u (⊥ c)", "relative_intensity": 5, "raman_active": false, "kinetic_energy": "O 100%", "motion": "bends Ta₂O₉ groups"}, {"frequency_cm-1": 424, "symmetry": "E2g", "relative_intensity": null, "raman_active": true, "kinetic_energy": "O 100%", "motion": "bends Ta₂O₉ groups"}, {"frequency_cm-1": 443, "symmetry": "E2u", "relative_intensity": null, "raman_active": false, "kinetic_energy": "O 99%", "motion": "stretches Ta–O antisymmetrically"}, {"frequency_cm-1": 443, "symmetry": "E1g", "relative_intensity": null, "raman_active": true, "kinetic_energy": "O 99%", "motion": "stretches Ta–O antisymmetrically"}, {"frequency_cm-1": 509, "symmetry": "A2u (∥ c)", "relative_intensity": 32, "raman_active": false, "kinetic_energy": "O 93%", "motion": "stretches Ta–O"}, {"frequency_cm-1": 544, "symmetry": "A1g", "relative_intensity": null, "raman_active": true, "kinetic_energy": "O 98%", "motion": "stretches Ta–O symmetrically"}, {"frequency_cm-1": 544, "symmetry": "B2u", "relative_intensity": null, "raman_active": false, "kinetic_energy": "O 98%", "motion": "stretches Ta–O symmetrically"}, {"frequency_cm-1": 594, "symmetry": "B1g", "relative_intensity": null, "raman_active": false, "kinetic_energy": "O 92%", "motion": "stretches Ta–O"}, {"frequency_cm-1": 678, "symmetry": "E2u", "relative_intensity": null, "raman_active": false, "kinetic_energy": "O 94%", "motion": "stretches Ta–O antisymmetrically"}, {"frequency_cm-1": 679, "symmetry": "E1u (⊥ c)", "relative_intensity": 100, "raman_active": false, "kinetic_energy": "O 93%", "motion": "stretches Ta–O antisymmetrically"}, {"frequency_cm-1": 685, "symmetry": "E1g", "relative_intensity": null, "raman_active": true, "kinetic_energy": "O 95%", "motion": "stretches Ta–O antisymmetrically"}, {"frequency_cm-1": 685, "symmetry": "E2g", "relative_intensity": null, "raman_active": true, "kinetic_energy": "O 94%", "motion": "stretches Ta–O antisymmetrically"}, {"frequency_cm-1": 803, "symmetry": "A2u (∥ c)", "relative_intensity": 15, "raman_active": false, "kinetic_energy": "O 99%", "motion": "stretches Ta–O symmetrically"}, {"frequency_cm-1": 842, "symmetry": "B1g", "relative_intensity": null, "raman_active": false, "kinetic_energy": "O 98%", "motion": "stretches Ta–O symmetrically"}, {"frequency_cm-1": 843, "symmetry": "B2u", "relative_intensity": null, "raman_active": false, "kinetic_energy": "O 97%", "motion": "stretches Ta–O symmetrically"}, {"frequency_cm-1": 851, "symmetry": "A1g", "relative_intensity": null, "raman_active": true, "kinetic_energy": "O 98%", "motion": "stretches Ta–O symmetrically"}]}}, "ground_state": {"method": "r²SCAN", "program": "dft", "energy_above_hull_meV_per_atom": 15, "magnetic_order": "none"}, "notes_on_the_results": {"notes": ["No line or strength counts as a value, since the structure is unstable.", "The Born charges, as means over directions and each element's atoms, are 2.71 for Ba, 3.07 for Sr, 4.96 for Ta and −2.35 for O. A line's dipole needn't follow from the mean Born charges, since their principal values run from 1.98 to 2.97 for Ba and from −3.78 to −1.50 for O.", "An imaginary frequency means that in r²SCAN the crystal would distort along that vibration. Moving the atoms along the vibration at 121i cm⁻¹ would lower the space group to P6_3/m.", "The remaining notes are on the crystal's structure and ground state.", "The crystal lies 15 meV per atom above another structure of this formula, a measured one (COD 2020162) in space group P6_3/m."]}, "run_times": {"this_property": ["r²SCAN DFPT Γ-point phonons, permittivity and Born charges with their ground state (30 atoms, 32 k-points, further k-points of its own for the field's response): 1.9 min on 16 vCPUs (AMD EPYC)."]}}